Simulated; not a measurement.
{"film": "amorphous InGaZnO₄ (cooled at 270 K/ps)", "defect": "one H in an oxygen vacancy", "method": "Plane-wave PAW DFT in VASP 6.6.1, with the potentials In_d, Ga_d_GW, Zn, O and H, at 450 eV, in a periodic amorphous cell of about 72 metal atoms, made self-consistent at the one k-point (¼, ¼, ¼). Each run begins with a rough one in PBEsol, which in a charged cell gives a BRMIX warning, as it starts from neutral atoms. Every run is a single point at a structure that r²SCAN relaxed in our DFT code, in a cell that a learned potential had quenched. A defect's structure is a minimum from a search about one site. It needn't be the lowest there, nor its charge the stable one. The cell has one defect for about 100 O, and a uniform background cancels any charge. Its O are matched to the perfect film's by the least movement, which also names any vacant site, and a distance from the defect is from the nearest of that site and its H. r²SCAN and LAK are meta-GGAs, and HSE06 is a screened hybrid. A shift is a core electron's binding energy, as XPS sees it, less its element's mean in the perfect cell. An initial-state shift has no hole, and is that of the depth of r²SCAN's 1s level, for the metals too. A shift with the hole comes from the cost in total energy of taking an electron from one atom's O 1s, In 3d, Ga 2p or Zn 2p shell and out of the cell, while the valence electrons relax, without spin, and the atoms and the other core electrons are held. That cost less the 1s level's depth is set against its mean over eight O, or two atoms of that metal, drawn at random from the perfect cell, and the difference is added to the initial-state shift. A defect's cell is aligned with the perfect one on the levels of the half of the atoms that lie furthest from the defect. The atoms described are any hydroxyl's O, the nearest metal to any H on metal and, where electrons are trapped, the nearby metal or pair of metals whose spheres gain most s electrons in r²SCAN. Beside an H, those must also match the metals that hold the electrons in our DFT code. If that leaves no O or no metal, the most changed one is added, which is that within 4 Å whose 1s level the defect moves most, up or down. In, Ga and Zn count as bonded to O within 2.65, 2.35 and 2.5 Å, and to H within 2.45, 2.2 and 2.25, and H to O within 1.3.", "film's_making": "The film is modelled by 8 cubic, periodic and stoichiometric cells of 168 atoms, with no surface and no hydrogen of their own. A learned potential cooled each from a melt, at 270 K/ps from 1,900 to 700 K, at no pressure. r²SCAN relaxed the cells to zero pressure, though a cube keeps a shear stress of about 1 GPa, and aged them: it put a vacancy (neutral, and +2) or a proton at each O, or a hydride beside each metal atom, relaxed, undid that and relaxed again, and kept any form that was over 0.04 eV lower with no O–O or metal–metal bond. A wider search can still find lower ones. A sputtered or ALD film isn't made so, and its structure may differ.", "known_errors": "An initial-state shift can have the wrong sign beside a defect: in our first 450 or so defects, r²SCAN's hole added 0.4 to 1.0 eV at a hydroxyl, and took 0.3 to 1.0 eV from a metal with trapped electrons, 0.2 ± 0.1 from a hydride's metal and 0.1 ± 0.2 from an O beside a vacancy. Beside a charged defect that was alone, with no free carriers, the shifts would be roughly 0.2 eV higher for each positive charge and lower for each negative one, which can be 100% of them, and that isn't added. The few drawn atoms leave the zero of the shifts with a hole unsure by about 0.04 eV, or 8% of a shift of 0.5 eV. In five defects' cells, a cutoff of 600 eV or four k-points moved r²SCAN's shifts by at most 0.01 eV, or 2% of their mean size. Between gases, such shifts were within about 5% of those of PySCF with all electrons, though each metal had only two or three gases. No larger cell was tried, and no second code has repeated a film.", "lab_check": "Against hydroxyls' measured O 1s shifts in eight crystalline hydroxides and oxyhydroxides, r²SCAN's were 14% (0.16 eV) off on average, mostly too small, which passes our bar of 25%. LAK's and HSE06's were 12% off. In amorphous InGaZnO₄, ZnGa₂O₄ and ZnAl₂O₄, seven separations of O 1s from a metal's line, less the same in that metal's own oxide, were 92% (0.23 eV) off in r²SCAN, which misses that bar, though the sources themselves scatter by 0.1 to 0.3 eV. The shifts of metal–metal bonds in GaSe and InSe had the right sign and were 33% too small, but are too few for a test. No shift at a vacancy or a hydride was checked.", "series": "XPS shifts: single H atoms in oxygen vacancies in amorphous InGaZnO₄ (cooled at 270 K/ps)", "cell": {"name": "cell 8, site 156", "atoms_with_no_defect": "In24 Ga24 Zn24 O96", "side_Å": 12.96, "film's_density_g/cm³": 5.75}, "charge": "−1", "hydrogen_is": "H on metal", "metals_about_the_vacant_site_in_the_perfect_film": "In2Zn2", "atoms_within_4_Å_of_the_defect_or_described_below,_by_their_numbers_in_this_cell,_xyz_in_Å": "the vacant site: 0.25 -0.08 -0.46; H 167: 0.00 0.00 0.00; Zn 67: 0.57 -1.31 0.91; Zn 55: -1.37 -0.05 -1.03; In 6: 0.39 1.80 1.44; O 130: -0.47 -0.96 -2.64; O 139: -1.41 2.12 0.34; O 103: 2.76 -0.22 -1.19; In 16: 1.44 -1.78 -2.11; O 73: 0.63 -2.73 -0.43; O 140: 2.24 -0.65 1.56; O 119: -2.76 -0.54 0.38; O 127: -1.14 0.65 2.67; Ga 24: -2.50 1.00 1.40; O 165: -0.85 -2.15 2.04; Ga 35: 3.31 0.44 0.46; O 111: 0.53 1.88 -3.02; O 145: -2.28 0.88 -2.50; Ga 41: -0.76 0.72 -3.74; Zn 50: -2.67 -2.60 0.91; Ga 36: -1.37 -1.08 3.52", "about_this_form": ["A wider search in r²SCAN has since found a lower form at this site and charge.", "Its H is bonded as at charge +1, and metals nearby trap the two further electrons. Except in Ga-rich films with no In, such forms nearly always lie over their site's form at +1 in HSE06, even with the Fermi level at the conduction edge.", "The film doesn't go back once this defect is undone, so its changes include a lasting rearrangement."], "atoms": [{"line": "O 1s of atom 127", "is": "the most changed O within 4 Å", "neighbours_(and_how_many_O_each_metal_has)": "Ga at 1.90 Å (4 O), Ga at 1.95 Å (4 O), Zn at 2.09 Å (4 O), In at 2.27 Å (2 O)", "from_the_defect_Å": 2.98, "in_the_perfect_film": "Ga at 1.84 Å (4 O), Ga at 1.88 Å (4 O), Zn at 1.99 Å (4 O)", "moved_from_there_Å": 0.18, "initial-state_shift_in_r²SCAN_eV": 0.7, "of_which_the_change_from_the_perfect_film_eV": 0.77, "shift_with_the_hole_eV": {"r²SCAN": 0.81, "LAK": 0.78, "HSE06": 0.81}}, {"line": "Zn 2p of atom 67", "is": "the nearest metal to an H on metal", "neighbours": "O at 1.91, 1.95 and 2.00 Å; H at 1.69 Å; nearest metal Zn at 3.02 Å", "from_the_defect_Å": 1.69, "in_the_perfect_film": "O at 1.89, 1.93, 1.95 and 2.03 Å; nearest metal In at 3.04 Å", "moved_from_there_Å": 0.19, "initial-state_shift_in_r²SCAN_eV": 0.45, "of_which_the_change_from_the_perfect_film_eV": 0.98, "shift_with_the_hole_eV": {"r²SCAN": 0.08, "LAK": 0.03, "HSE06": 0.08}}, {"line": "In 3d of atom 6", "is": "a metal with a share of the trapped electrons", "neighbours": "O at 2.13 and 2.27 Å; H at 2.34 Å; nearest metal Zn at 2.58 Å", "from_the_defect_Å": 2.34, "in_the_perfect_film": "O at 2.05, 2.09, 2.14, 2.14 and 2.41 Å; nearest metal Ga at 3.08 Å", "moved_from_there_Å": 2.41, "s_electrons_gained_in_r²SCAN": 0.35, "initial-state_shift_in_r²SCAN_eV": 0.73, "of_which_the_change_from_the_perfect_film_eV": 0.78, "shift_with_the_hole_eV": {"r²SCAN": 0.32, "LAK": 0.32, "HSE06": 0.33}}], "other_atoms_within_4_Å": {"columns": "the atom (and its neighbours), its distance from the defect in Å, its initial-state shift in r²SCAN, and the change in that from the perfect film, in eV", "rows": ["Zn 55 (3 O and 1 H, was 4 O) 1.72 0.65 0.70", "O 130 (In2GaZn) 2.46 -0.05 0.21", "O 139 (InGaZn) 2.57 0.01 0.18", "O 103 (InGa2) 2.61 0.01 -0.02", "In 16 (5 O, was 6 O) 2.65 0.17 0.17", "O 73 (InGaZn) 2.67 -0.10 0.41", "O 140 (Ga2Zn) 2.80 -0.34 0.24", "O 119 (GaZn3) 2.84 0.49 0.23", "Ga 24 (4 O) 3.03 0.45 0.47", "O 165 (Ga2Zn2) 3.09 0.84 0.02", "Ga 35 (4 O) 3.23 -0.20 0.02", "O 111 (GaZn2, was InGaZn) 3.23 -0.68 -0.05", "O 145 (In2GaZn) 3.39 0.11 0.13", "Ga 41 (6 O) 3.53 -0.37 0.15", "Zn 50 (5 O) 3.84 0.19 0.00", "Ga 36 (4 O) 3.93 0.41 0.34"]}, "initial-state_shifts_in_r²SCAN_of_the_cell's_95_O": {"mean_change_from_the_perfect_film_of_the_10_within_4_Å_eV": 0.21, "greatest_eV": {"here": 0.85, "at_the_same_sites_in_the_perfect_film": 0.92}, "number_over_+0.8_eV": {"here": 2, "at_the_same_sites_in_the_perfect_film": 5}}, "rough_addition_to_the_shifts_beside_the_defect_if_it_were_alone,_with_no_background_or_free_carriers,_as_a_point_charge_in_the_film's_calculated_static_permittivity_eV": -0.21, "mean_seconds_for_one_hole_on_16_vCPUs,_with_the_last_two_starting_from_r²SCAN's_orbitals": {"the start in PBEsol": 306, "r²SCAN": 536, "LAK": 617, "HSE06": 3217}, "run_times": ["r²SCAN ground state, with core levels and field gradients, in VASP, 2 runs (168 atoms): 745 to 765 s each on 16 vCPUs (Intel Xeon).", "single points with a core hole in r²SCAN, then LAK, then HSE06, in VASP, 3 runs (168 atoms): 4,230 to 5,285 s each on 16 vCPUs (AMD EPYC).", "LAK ground state, with core levels and field gradients, in VASP (168 atoms): 577 s on 16 vCPUs (Intel Xeon).", "HSE06 ground state, with core levels and field gradients, in VASP (168 atoms): 2,770 s on 16 vCPUs (AMD EPYC)."]}